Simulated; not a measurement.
{"formula": "Mn2Bi3", "space_group": "R-3c", "property": "electric field gradients and quadrupole couplings", "method": {"name": "r²SCAN", "program": "dft", "known_error": "In our tests on 74 crystals, none a known magnet or with a U, 83 quadrupole couplings lay typically 10% from the measured ones, but small ones can be far off, and in four salts with nearly degenerate d orbitals Fe's Mössbauer splittings were mostly 1.6 to 3 times too large."}, "notes": ["The gradients are for atoms at rest. Vzz is the tensor's principal value of largest size. A coupling is the size of eQVzz/h, for the isotope's tabulated quadrupole moment Q (Stone, IAEA, INDC(NDS)-0833, 2021, and for Bi arXiv:2503.19488). The gradients are calculated with harder PAW data than usual, which can change the gradients at elements other than Bi by about a tenth.", "Spin–orbit coupling is left out, which can move the gradients at and beside Bi. In our tests it moved some heavy elements' by next to nothing, and Bi's in Bi₂Se₃ by over half.", "The gradients are those of the magnetic state, whose order, uneven filling of the orbitals or slight distortion can give a site a gradient or an asymmetry that the structure's symmetry forbids. Where it makes a site's atoms differ, the largest is given. An NQR line leaves out the hyperfine field of that order, which would split it.", "The remaining notes are on the crystal's structure and ground state.", "r²SCAN can give a metal moments that are too large, or that the real one lacks, and can choose the wrong order.", "r²SCAN's large moments on Mn made several metals' volumes over 5% too large in our tests."], "caution": "Some of these results are doubtful; see the notes after them.", "values": {"sites": {"Mn": {"Vzz_1e21_V_per_m2": -1.73, "asymmetry": 0.0, "isotope": "55Mn", "quadrupole_coupling_size_MHz": 13.8, "highest_NQR_line_MHz": 4.15}, "Bi": {"Vzz_1e21_V_per_m2": 50.7, "asymmetry": 0.52, "Vzz_axis": "at 90° to its shortest bond (to Mn)", "isotope": "209Bi", "quadrupole_coupling_size_MHz": 517, "highest_NQR_line_MHz": 84.3}}}, "structure": {"cell": {"a": 7.22, "c": 17.643}, "sites": [["Mn", "12c", 0, 0, 0.1686], ["Bi", "18e", 0.3474, 0, 0.25]], "relaxed_in": "r²SCAN", "starting_structure": "a guess, made by putting other elements into a known structure and scaling its cell"}, "ground_state": {"method": "r²SCAN", "program": "dft", "energy_above_hull_meV_per_atom": 111, "magnetic_order": "ferromagnetic"}, "notes_on_the_results": {"notes": ["By Löwdin's projections, Bi's p orbital along the axis of Vzz holds 1.06 electrons, and the two across it 1.26 each on average. These counts move charge from anions to cations, so they compare only between sites with like neighbours, and to about 0.03 electron. In our tests such counts followed large changes of a gradient, but not always those of about 10%.", "At Mn, a coarser mesh of k-points may change the gradient by up to a quarter, or by 0.04 × 10²¹ V/m² where it is small."]}, "run_times": {"this_property": ["r²SCAN single point with electric field gradients, 2 runs (10 atoms, spin-polarised, 800 eV cutoff): 96 s (9×9×9 k-mesh) and 3.4 min (12×12×12 k-mesh) on 16 vCPUs (AMD EPYC).", "r²SCAN single point (10 atoms, 7×7×7 k-mesh, spin-polarised): 27 s on 16 vCPUs (AMD EPYC).", "Together these used 87 vCPU-minutes."]}}